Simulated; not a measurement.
{"formula": "Y3Ni2Ge4", "space_group": "C2/m", "property": "optical response and colour of a metal", "method": {"name": "r²SCAN", "program": "dft", "known_error": "In our tests on 21 metals, its reflectance near 633 nm missed the measured one by 4 percentage points in the median, but by 19 to 28 in copper, TiN and AuAl₂, and in an earlier test by 38 in VN."}, "notes": ["The spectrum is that of independent particles, without local fields or spin–orbit coupling. The free electrons' damping isn't calculated, but taken as 0.1 eV. The transitions between bands are smeared by 0.1 eV, and their lifetimes, which would smooth peaks and dips, are left out.", "A reflectance is a flat surface's at normal incidence, and the colour is that of its mirror reflection in daylight. They and ε are means over polarisations. The film is free-standing and has that mean ε, and the sunlight is AM1.5G. The sphere is far smaller than the wavelength, and a value for a range is a mean over photon energy. The dip is the lowest clear local minimum from 390 to 750 nm, and its place is only rough.", "The lowest plasmon is taken as the first energy at which ε₁ rises through zero with an ε₂ under 2, or under 5 if that zero is sharp. The strongest peak of energy loss can lie far higher. Over 8 eV ε₁ often grazes zero, so the plasmon can be many eV wide, and another zero could have counted. Its energy hasn't been tested against measurement."], "values": {"unscreened_plasma_energy_of_free_electrons_eV": 3.04, "least_unscreened_plasma_energy_over_polarisations_eV": 2.13, "polarisation_of_plasmon_and_onset": "in the direction in which the crystal conducts best", "lowest_plasmon_eV": 15.15, "interband_onset_eV": null, "reflectance_percent": {"450 nm": 38, "550 nm": 38, "633 nm": 47, "650 nm": 48}, "permittivity_at_633_nm": {"ε1": -0.17, "ε2": 12}, "dip_in_reflectance": {"wavelength_nm": 510, "reflectance_percent": 36}, "interband_ε2": {"0.5 eV": 50, "0.75 eV": 44, "1 eV": 26, "1.25 eV": 23, "1.5 eV": 19, "2 eV": 12, "3 eV": 11, "5 eV": 11}, "plasmonic_quality_−ε1/ε2_at_633_nm": 0.01, "colour_CIELAB": {"L*": 69, "a*": 7, "b*": 2, "C*": 7}, "sunlight_absorbed_by_an_opaque_piece_percent": 49, "daylight_through_a_10_nm_film_percent": 40, "width_of_hyperbolic_range_eV": 0.0, "absorption_of_a_small_sphere_in_water_um2_per_um3": {"400 to 700 nm": 17, "700 to 1350 nm": 6.8}, "mean_interband_ε2_from_800_to_2500_nm": 31}, "structure": {"cell": {"a": 10.721, "b": 4.094, "c": 8.101, "beta": 101.28}, "sites": [["Y", "2a", 0, 0, 0], ["Y", "4i", 0.339, 0, 0.3402], ["Ni", "4i", 0.3937, 0, 0.719], ["Ge", "4i", 0.061, 0, 0.3805], ["Ge", "4i", 0.2813, 0, 0.9275]], "relaxed_in": "r²SCAN", "starting_structure": "a calculated one from the Alexandria database"}, "ground_state": {"method": "r²SCAN", "program": "dft", "energy_above_hull_meV_per_atom": 0, "magnetic_order": "none"}, "notes_on_the_results": {"notes": ["The free electrons' plasma energy is 3.04 eV (3.4 at 22° from a, 3.4 along b and 2.1 at 34° from c). The plasmon is given for light polarised in the direction in which the crystal conducts best. That polarisation's ε₁ first rises through zero at 0.81 eV, but with an ε₂ of 28 that is too damped to count as a plasmon. The lowest zero that is sharp, or has little loss, is the plasmon at 15.15 eV.", "Up to 8 eV, the mean ε₂ of the transitions between bands has a local peak of 12 at 3.7 eV. For light polarised in the direction in which the crystal conducts best, the ε₂ of the transitions between bands is already over 1 at 0.3 eV, the lowest energy that is looked at, so no onset is given. A clear window, in which it stays under 1 just above the plasmon, is looked for only where the plasmon lies under 5 eV.", "At 633 nm, by axis, ε is −2.0 + 13i at 22° from c, −1.8 + 10i along b and 3.3 + 13i at 33° from a. Depending on the polarisation, the reflectance runs from 43 to 50%, a contrast of 7 points.", "The absorption of a small sphere of it in water has no strong, clear peak between 0.5 and 5 eV, but rises to 43 μm² per μm³ by 5 eV. The sphere's plasmon needs ε₁ near −3.5 and a small ε₂.", "From 0.77 eV to 2.11 eV, ε₁ is negative for one polarisation and positive for another, and that is the widest of several such stretches. But to count as hyperbolic it has to be larger in size than ε₂ in both, and no such range is 0.05 eV wide. Within that stretch it comes nearest at 1.66 eV, where ε is −5.6 + 15i along b and 5.6 + 14i at 38° from a."]}, "run_times": {"this_property": ["r²SCAN single point with independent-particle optics (9 atoms, 384 k-points, 139 bands, k·p interpolation between the k-points): 3.2 min on 4 vCPUs (AMD EPYC)."]}}